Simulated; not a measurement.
{"formula": "Rb2Tl3InCl6", "space_group": "C2/m", "property": "orbital make-up of the electronic states", "method": {"name": "r²SCAN+rVV10, with Löwdin's projections of the states", "program": "our DFT code", "known_error": "In our tests on 61 crystals, our DFT code and VASP agreed within 0.05 eV on a centre and 1 point on a share nine times in ten, but another choice of orbitals often changes a share by 10 to 60% of itself, and typically moves a centre by 0.1 eV, or by 0.3 for an early metal's d and 0.7 for a metal's p."}, "notes": ["Our DFT code projects the states on free atoms' orbitals, made orthogonal by Löwdin's method, and our own script averages over energy, so counts and shares are approximate.", "A shell's centre is the mean energy of the middle 80% of its filled states, over all its element's atoms, and its marks are the means around their 10% and 90% points. Its count includes its share of the bonds, so a formally empty shell has one too.", "Energies are from the valence-band top, and states are counted down to −17 eV. A shell may have gaps between its marks, so its centre is a mean and needn't be a level. Weight in a distant band can pull a mark far out, and the centre too.", "The shares of the highest filled and the lowest empty state are means over any states that are degenerate with them. Those within 0.3 eV can differ, since a flatter band nearby can outweigh that state.", "The rest of the states lies in shells that aren't named, such as most elements' outer s, or in no orbital, as between the atoms. Most metals' empty p shells aren't projected on, so their neighbours' counts and shares take in part of that weight.", "These states are calculated without spin–orbit coupling, which would split In 5p, Rb 4p and Tl 6p.", "The remaining notes are on the crystal's structure and ground state.", "Without spin–orbit coupling, the gap in r²SCAN+rVV10 of a halide of Tl or Pb is typically about 10% too narrow.", "With spin–orbit coupling a gap in r²SCAN+rVV10 is usually too narrow, so it needn't be nearer the real one than the gap without."], "structure": {"cell": {"a": 19.768, "b": 4.541, "c": 9.071, "beta": 103.33}, "sites": [["Rb", "4i", 0.3346, 0, 0.1702], ["Tl", "2a", 0, 0, 0], ["Tl", "4i", 0.3329, 0, 0.6671], ["In", "2c", 0, 0, 0.5], ["Cl", "4i", 0.1657, 0, 0.0839], ["Cl", "4i", 0.1644, 0, 0.5775], ["Cl", "4i", 0.498, 0, 0.7475]], "relaxed_in": "r²SCAN+rVV10", "starting_structure": "a calculated one from the Alexandria database"}, "values": {"filled_shells": {"Rb 4p": {"electrons_per_atom": 6.0, "centre_eV": -10.05, "lower_mark_eV": -10.1, "upper_mark_eV": -10.0}, "Tl 6s": {"electrons_per_atom": 1.9, "centre_eV": -3.9, "lower_mark_eV": -5.0, "upper_mark_eV": -1.2}, "Tl 6p": {"electrons_per_atom": 0.7, "centre_eV": null, "lower_mark_eV": null, "upper_mark_eV": -2.3}, "In 5s": {"electrons_per_atom": 1.9, "centre_eV": -2.22, "lower_mark_eV": -4.3, "upper_mark_eV": -0.2}, "In 5p": {"electrons_per_atom": 0.8, "centre_eV": null, "lower_mark_eV": null, "upper_mark_eV": -2.0}, "Cl 3p": {"electrons_per_atom": 5.6, "centre_eV": -2.47, "lower_mark_eV": -3.8, "upper_mark_eV": -1.4}}, "shares_within_0.3_eV_of_the_valence_band_top_percent": {"Cl 3p": 47, "In 5s": 40, "Tl 6s": 8, "Tl 6p": 3, "the rest": 2}, "shares_within_0.3_eV_of_the_conduction_band_bottom_percent": {"Tl 6p": 46, "In 5p": 36, "Cl 3p": 4, "Tl 6s": 1, "the rest": 14}, "shares_of_the_highest_filled_state_percent": {"Cl 3p": 49, "In 5s": 40, "Tl 6s": 9, "Tl 6p": 1, "the rest": 1}, "shares_of_the_lowest_empty_state_percent": {"Tl 6p": 45, "In 5p": 38, "Cl 3p": 3, "the rest": 15}}, "ground_state": {"method": "r²SCAN+rVV10", "program": "our DFT code", "energy_above_hull_meV_per_atom": 56, "magnetic_order": "none"}, "notes_on_the_results": {"notes": ["Part of Tl 6p lies far down, among the s bands, which pull its lower mark down to −14.7 eV, and can pull its centre too, which comes out at −4.93 eV, so neither is given as a value.", "Part of In 5p lies far down, among the s bands, which pull its lower mark down to −14.8 eV, and can pull its centre too, which comes out at −4.74 eV, so neither is given as a value.", "The highest energy at which Rb 4p holds most of the states is −9.95 eV, and the next band begins 4.75 eV above that."]}, "run_times": {"this_property": ["Our DFT code, r²SCAN+rVV10 single point with density of states (12 atoms, 108 k-points, 1,183-point k-mesh for the density of states): 43 s on 16 vCPUs (AMD EPYC)."]}}